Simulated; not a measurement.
{"formula": "TaMnFeGe", "space_group": "F-43m", "property": "Bader charges", "method": {"name": "r²SCAN, with Bader's analysis of the density", "program": "our DFT code", "known_error": "In our tests on over 100 crystals, our DFT code's and VASP's mean charges of an element differed by 0.01 e in the median, and by about 0.3 e at most, in perchlorates, where our DFT code's match a calculation with all the electrons."}, "notes": ["A Bader charge is not an oxidation state: in a salt it's usually smaller, and in an alloy it also counts how the atoms share the space.", "Our own script averages the atoms' charges, and gives any maximum of the density on a bond between two like atoms of a non-metal or metalloid to those atoms.", "The values leave out spin–orbit coupling.", "The remaining notes are on the crystal's structure and ground state.", "r²SCAN puts the magnetic metals Cr, Fe and Co too low in energy beside many of their compounds, so one that has been made can seem unstable, most of all where that element is among its competing phases.", "In an intermetallic compound, boride, carbide or silicide of a transition metal, the gap in r²SCAN can be too wide as well as too narrow."], "structure": {"cell": {"a": 5.872}, "sites": [["Ta", "4a", 0, 0, 0], ["Mn", "4c", 0.25, 0.25, 0.25], ["Fe", "4d", 0.75, 0.75, 0.75], ["Ge", "4b", 0.5, 0.5, 0.5]], "relaxed_in": "r²SCAN", "starting_structure": "a calculated one from the Open Quantum Materials Database"}, "values": {"mean_charges_e": {"Ta": 1.01, "Mn": -0.19, "Fe": -0.45, "Ge": -0.36}, "mean_basin_volumes_Å3": {"Ta": 13.1, "Mn": 11.5, "Fe": 12.0, "Ge": 14.1}}, "ground_state": {"method": "r²SCAN", "program": "our DFT code", "energy_above_hull_meV_per_atom": 171, "magnetic_order": "none"}, "run_times": {"this_property": ["Our DFT code, r²SCAN single point with Bader charges (4 atoms, 9×9×9 k-mesh): 11 s on 4 vCPUs (AMD EPYC)."]}}